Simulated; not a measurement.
{"formula": "AgAsS2", "space_group": "C2/c", "property": "elastic stiffness", "method": {"name": "r²SCAN, from the stresses under strains of about 1% with the atoms relaxed, at 0 K", "program": "dft", "known_error": "In our tests of r²SCAN on semiconductors and insulators without moments, the bulk modulus was typically 6% from the measured one (167 crystals), and the shear modulus 4%, mostly too high (57)."}, "notes": ["The constants are the independent ones, in Voigt's notation, with x along a and y in the plane of a and b.", "The first three moduli are a polycrystal's, as Hill's means of Reuss's and Voigt's bounds, and they give the sound speeds and the Debye temperature. The hydrostatic bulk modulus is a single crystal's, in the limit of zero pressure. The minimum conductivity is Cahill's estimate of what vibrations alone would carry in the same solid fully disordered, at high temperature, and isn't the crystal's.", "An elastically stable crystal can still have unstable vibrations.", "The remaining notes are on the crystal's structure and ground state.", "r²SCAN puts Cu's and Ag's filled d levels too high, so such a compound's gap is typically 0.6 to 1.1 eV too narrow, and can close."], "caution": "Some of these results are doubtful; see the notes after them.", "structure": {"cell": {"a": 7.599, "b": 7.96, "c": 6.45, "beta": 122.29}, "sites": [["Ag", "4e", 0, 0.1161, 0.25], ["As", "4e", 0, 0.5932, 0.25], ["S", "8f", 0.2184, 0.4079, 0.2348]], "relaxed_in": "r²SCAN", "starting_structure": "a calculated one from the Alexandria database"}, "values": {"bulk_modulus_GPa": 44.9, "shear_modulus_GPa": 13.1, "young_modulus_GPa": 35.8, "poisson_ratio": 0.37, "elastically_stable": true, "elastic_constants_GPa": {"C11": 77.5, "C12": 33.6, "C13": 38.3, "C22": 57.1, "C23": 20.3, "C33": 99.2, "C44": 7.3, "C55": 19.6, "C66": 6.1, "C15": -0.7, "C25": 6.7, "C35": -16.1, "C46": -1.5}, "density_g_per_cm3": 4.97, "hydrostatic_bulk_modulus_GPa": 43.4, "bulk_modulus_bounds_GPa": [43.4, 46.5], "shear_modulus_bounds_GPa": [10.1, 16.0], "universal_anisotropy_index": 3.0, "bulk_over_shear_modulus": 3.43, "young_moduli_along_x_y_z_GPa": [50.1, 38.7, 65.4], "linear_compressibilities_along_x_y_z_per_TPa": [4.51, 12.7, 5.84], "longitudinal_sound_speed_km_per_s": 3.54, "transverse_sound_speed_km_per_s": 1.62, "mean_sound_speed_km_per_s": 1.83, "debye_temperature_K": 199, "minimum_lattice_thermal_conductivity_W_per_m_K": 0.5}, "measured": ["Measured on AgAsS2 (smithite, C2/c): density 4.88 g/cm³ (directly measured on mineral)."], "ground_state": {"method": "r²SCAN", "program": "dft", "energy_above_hull_meV_per_atom": 41, "magnetic_order": "none"}, "notes_on_the_results": {"notes": ["The crystal is so anisotropic that its polycrystal's shear modulus, and what follows from that, is only a rough guide.", "The remaining notes are on the crystal's structure and ground state.", "The crystal's relaxation began in space group P-1 with 8 atoms in the primitive cell, and ended within 0.03 Å of the higher symmetry of space group C2/c.", "The crystal lies 41 meV per atom above another structure of this formula, a measured one (COD 9008166) in space group R-3."]}, "run_times": {"this_property": ["r²SCAN relaxation in a fixed cell for the elastic constants, 13 runs (8 atoms, 336 k-points): from 12 s (1 step) to 55 s (7 steps) on 16 vCPUs (Intel Xeon), summing to 7.4 min."]}}